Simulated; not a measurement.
{"formula": "Mn4CuAl5", "space_group": "P4/mmm", "property": "magnetic moments under pressure", "method": {"name": "r²SCAN, from cells of slightly less and more volume with the shape and atoms relaxed, at 0 K", "program": "dft", "known_error": "In our tests of r²SCAN on three strongly magnetic metals, the net moment's fall with pressure was within 12% of the measured one in two of them, but three times too small in YFe₂, and in 29 crystals whose d ln m/d ln V was 1 or more, another meta-GGA found no magnetic order in half, and typically differed by a factor of two in the rest."}, "notes": ["r²SCAN can give V, Cr or Mn moments that are too large, or that the real metal lacks, and may then make it far too soft. In one test, on ten metals in which a third or more of the atoms were of those elements and had at least 1 μB, three bulk moduli were 24 to 43% below the measured ones, and the rest within 18%.", "The remaining notes are on the crystal's structure and ground state.", "r²SCAN can give a metal moments that are too large, or that the real one lacks, and can choose the wrong order.", "r²SCAN's large moments on Mn made several metals' volumes over 5% too large in our tests."], "values": {"log_moment_slope_with_log_volume": 1.04, "hydrostatic_bulk_modulus_GPa": 104}, "structure": {"cell": {"a": 2.793, "c": 17.518}, "sites": [["Mn", "2g", 0, 0, 0.1949], ["Mn", "2g", 0, 0, 0.3985], ["Cu", "1a", 0, 0, 0], ["Al", "1d", 0.5, 0.5, 0.5], ["Al", "2h", 0.5, 0.5, 0.0946], ["Al", "2h", 0.5, 0.5, 0.2967]], "relaxed_in": "r²SCAN", "starting_structure": "a calculated one from the Alexandria database"}, "ground_state": {"method": "r²SCAN", "program": "dft", "energy_above_hull_meV_per_atom": 1, "magnetic_order": "antiferromagnetic"}, "notes_on_the_results": {"notes": ["With 2% less and more volume (steps of 0.02 in ln V), and the shape and atoms relaxed, in the same magnetic order, the pressure changes by +2.15 and −2.00 GPa, which is a bulk modulus of 104 GPa. Each 1% of volume changes a by 0.28% and c by 0.45%.", "The integral of the spin density's size, which is 1.39 μB per atom, changes by −2.14% when squeezed and by +2.03% when stretched, so d ln m/d ln V is 1.04."]}, "run_times": {"this_property": ["r²SCAN relaxation in a fixed cell, 5 runs (10 atoms, 676 k-points, spin-polarised): from 18 s (1 step) to 43 s (3 steps) on 16 vCPUs (AMD EPYC), summing to 2.2 min."]}}